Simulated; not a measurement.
{"formula": "Ba3AgSb2O9", "space_group": "P-3m1", "property": "altermagnetism and spin splitting", "method": {"name": "r²SCAN", "program": "dft", "known_error": "Its classing of a given order agreed with a second analysis for all 137 antiferromagnets in our tests, so it is as sure as the calculated order and structure."}, "notes": ["These values belong to the calculated collinear order, which may well not be the real one, and another order would have others.", "The values leave out spin–orbit coupling.", "The remaining notes are on the crystal's structure and ground state.", "Without a U, r²SCAN can turn an insulating oxide or halide with moments into a metal.", "r²SCAN can give a metal moments that are too large, or that the real one lacks, and can choose the wrong order."], "caution": "The crystal's structure or ground state is in some doubt; see the notes after the results.", "structure": {"cell": {"a": 5.859, "c": 7.264}, "sites": [["Ag", "1a", 0, 0, 0], ["Ba", "1b", 0, 0, 0.5], ["Ba", "2d", "1/3", "2/3", 0.1516], ["Sb", "2d", "1/3", "2/3", 0.6636], ["O", "3f", 0.5, 0, 0.5], ["O", "6i", 0.175, 0.825, 0.8147]], "relaxed_in": "r²SCAN", "starting_structure": "a calculated one from the Alexandria database"}, "values": {"is_altermagnet": false, "largest_spin_moment_within_a_sphere_μB": 0.45}, "ground_state": {"method": "r²SCAN", "program": "dft", "energy_above_hull_meV_per_atom": 24, "magnetic_order": "antiferromagnetic", "kind_of_order_is_decided_in_this_method": false}, "notes_on_the_results": {"notes": ["In the calculated order, spins are parallel out to 5.86 Å, and opposed in all of the Ag–Ag pairs at 7.26 Å and in all at 9.33 Å. The real crystal's pattern can be another.", "It isn't an altermagnet, since a translation takes one spin's atoms to the other's, which makes the two spins' bands the same at every k-point. None of the orders that were searched is one.", "The remaining notes are on the crystal's structure and ground state.", "The magnetic order is undecided, since the lowest states are too close to rank with confidence.", "The Ag ions lie on a symmetry axis and, by a rough count from the net moment, may have their d level partly filled, and no run started from a Jahn–Teller distortion that alternates from ion to ion. So r²SCAN could have missed a gap that needs such a distortion, or an order of the orbitals or charges."]}}